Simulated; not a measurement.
{"material": "amorphous SiO₂/largely crystalline HfO₂ with an oxide layer of 75% Ce and 25% Ac", "family": "dipole layers between amorphous silica and largely crystalline hafnia", "design": {"dopant": "Ac", "codopant": "Ce", "share": 75}, "added_cations_1e14_per_cm2": {"Ac": 1.81, "Ce": 5.44}, "method": "Learned potentials made this structure. NEP89 quenched the two films, and PET-MAD relaxed them, and then, with every mass set to 25 u, melted the middle of the stack at 5000 K, held it at 3200 K for 4.5 ps, cooled it to 1400 K in 9 ps and then to 100 K, and relaxed it. r²SCAN at 500 eV (PAW, Γ point, dipole correction) then relaxed it for up to 12 steps, towards 0.12 eV/Å. Atoms tagged 0 stayed where the potentials put them, and those tagged 2 moved as one body. The undoped stacks' and crystalline oxides' values were calculated beforehand in the DFT code, with the same PAW files. A threshold shift is the vacuum step of a blank, which is the same stack with a layer of HfO₂, less this stack's.", "check_against_measurements": "This method missed its check: for six elements, differences between mean shifts were 0.32 V off, where 0.25 was allowed and predicting no change gives 0.44. That supports a large change's direction, and not its size. The other quantities are unchecked. No measured shift was compared for Ac. No measured shift was compared for Ce.", "limits": "There is no silicon channel, gate metal or fixed charge, and the layer was put at the interface by hand. The potentials have no explicit long-range electrostatics. PET-MAD's energies favour large dipoles more than r²SCAN's do, so it probably exaggerates differences between layers. The slab's free faces can set its gap. The melt's height is fixed by an assumed volume for each oxide, which the added thickness mostly repeats.", "note": "This is one small glass. Its step scatters from glass to glass by 0.6 to 1.2 V, depending on the layer, so only the mean of many is a prediction. A state's shares are as the DFT code divides it among the atoms, and another division would give other shares.", "zero_of_the_shifts": "The blank only adds HfO₂ to HfO₂, which should shift nothing, yet its vacuum step lies 0.26 ± 0.05 V from that of the stack with no layer, for an unknown cause. So the zero of these shifts is unsure by about that much, and those from the blank were mostly more negative than the measured ones.", "threshold_shift_of_all_cells_V": {"mean": -0.595, "standard_error": 0.069, "cells": 121, "mean_from_the_stack_with_no_layer": -0.328}, "r2SCAN": {"vacuum_step_hafnia_less_silica_eV": -1.129, "slab_gap_eV": 1.699, "highest_filled_state_shares": {"O": 0.92, "Si": 0.02, "Hf": 0.01, "Ce": 0.01, "Ac": 0.05}, "lowest_empty_state_shares": {"O": 0.03, "Si": 0.0, "Hf": 0.0, "Ce": 0.97, "Ac": 0.0}, "threshold_shift_V": -0.43, "largest_force_left_eV_per_angstrom": 0.827, "dopants": {"Ac": {"effective_coordination_number": 5.41, "oxygen_bond_angstrom": 2.515, "share_of_its_oxygens_on_Si": 0.67, "share_of_its_oxygens_on_Hf": 0.25}, "Ce": {"effective_coordination_number": 5.25, "oxygen_bond_angstrom": 2.244, "share_of_its_oxygens_on_Si": 0.42, "share_of_its_oxygens_on_Hf": 0.5}}, "Si_O_Si_bridges": 40, "oxygens_on_one_Si": 16, "O_O_bonds": 0}, "structure_from_the_learned_potentials": {"cell_angstrom": [10.5, 10.5, 30.0], "elements": "O O Si O O O O Si Si O O Si O O O Si O O Si Si Si O O Si O O O Si O O Si Si O O O O O Si Si O O O Si Si O O Si O O Si O O O O O O O O O Si O Si Si O O O O Si Si O O Si O Hf O Hf O Hf Hf O O Hf Hf O O O O Hf O O O O O O O Hf O Hf O Hf O Hf O O Hf O O Hf O O O Hf O Hf O O O O O Hf O O O Hf O O O O Hf Hf O Hf Hf Hf O O O Hf O O O O O Hf Ce O O O Ac Ce Ac O Ce O O O Ce O O Ce O O O O Ce O O", "tags": "01110100010100111001001000001100110001001010111011101010000110101111011111221112112122221122211211111212211122222222111112111212122112122221122211111111111111111111111", "positions_angstrom": [[2.293, 9.936, 7.351], [2.35, 7.415, 13.482], [4.154, 8.802, 11.037], [5.042, 7.655, 10.294], [10.026, 10.475, 7.557], [7.201, 0.965, 13.387], [7.614, 9.796, 6.248], [3.198, 8.731, 6.757], [0.568, 2.601, 8.824], [4.32, 4.511, 13.173], [9.346, 1.275, 5.46], [10.359, 2.23, 16.141], [1.461, 1.271, 8.832], [9.196, 4.045, 5.591], [5.834, 5.198, 10.902], [6.192, 6.52, 9.974], [2.841, 7.175, 20.46], [6.15, 9.936, 8.403], [1.002, 10.329, 8.251], [8.886, 6.718, 11.453], [3.392, 6.002, 7.633], [3.493, 7.612, 7.91], [8.45, 6.425, 12.951], [0.441, 7.893, 5.957], [5.853, 1.203, 6.442], [0.282, 7.858, 7.598], [1.754, 5.787, 7.7], [6.083, 5.442, 6.899], [7.062, 0.797, 10.814], [4.644, 10.343, 10.439], [0.398, 6.431, 8.409], [9.341, 2.633, 6.38], [7.627, 7.149, 10.465], [3.966, 3.271, 10.76], [2.081, 8.043, 5.685], [0.166, 2.857, 7.283], [4.703, 9.292, 6.275], [2.996, 4.3, 9.932], [6.062, 10.117, 6.787], [10.09, 9.16, 5.376], [2.767, 5.461, 11.032], [6.029, 2.026, 8.902], [2.632, 1.347, 15.3], [9.2, 10.286, 6.151], [0.663, 9.478, 9.6], [1.609, 3.704, 9.398], [8.101, 5.91, 17.591], [9.614, 5.577, 7.813], [0.437, 3.919, 12.256], [5.008, 4.069, 11.766], [9.862, 2.76, 9.894], [6.267, 6.156, 8.342], [2.536, 8.516, 10.953], [4.55, 5.86, 6.432], [8.461, 4.877, 18.864], [10.116, 6.56, 5.445], [7.469, 5.895, 6.126], [5.995, 3.833, 6.903], [8.076, 2.392, 7.36], [5.948, 0.526, 9.63], [4.535, 9.002, 12.61], [9.087, 5.544, 6.236], [9.736, 3.737, 11.207], [3.85, 4.76, 8.603], [9.976, 0.804, 16.766], [10.114, 7.903, 11.515], [4.042, 2.23, 15.349], [0.952, 8.238, 10.574], [6.465, 2.39, 7.385], [8.522, 2.938, 12.011], [0.864, 6.77, 9.863], [7.321, 1.861, 12.047], [6.311, 9.767, 17.326], [8.067, 6.035, 20.58], [4.67, 0.546, 22.615], [8.162, 1.808, 24.194], [9.913, 4.622, 20.948], [9.988, 8.724, 19.333], [4.801, 0.648, 17.06], [6.408, 2.959, 24.623], [9.789, 7.209, 20.655], [10.051, 3.3, 19.269], [9.908, 4.394, 23.091], [6.318, 9.885, 20.822], [4.669, 5.796, 22.609], [9.914, 0.518, 24.568], [1.158, 0.552, 22.61], [4.664, 7.056, 24.191], [6.372, 1.852, 20.48], [1.157, 4.734, 19.019], [9.917, 8.209, 24.621], [8.165, 8.524, 22.808], [4.666, 8.523, 22.802], [9.957, 1.852, 20.74], [2.926, 9.926, 20.983], [4.662, 1.808, 24.194], [6.511, 4.667, 20.907], [4.553, 0.75, 20.494], [1.183, 9.809, 19.034], [6.314, 8.738, 19.088], [7.842, 7.26, 18.511], [1.159, 1.809, 24.192], [2.869, 0.291, 16.512], [1.158, 3.276, 22.801], [1.161, 7.059, 24.188], [0.472, 5.259, 14.774], [4.423, 2.026, 18.663], [1.274, 0.767, 20.503], [6.418, 0.518, 24.565], [4.661, 3.27, 22.799], [2.911, 5.766, 24.553], [9.914, 9.646, 23.094], [8.157, 5.802, 22.61], [2.91, 4.389, 23.088], [8.159, 3.275, 22.803], [1.153, 5.799, 22.608], [4.695, 4.661, 19.039], [2.981, 1.987, 20.776], [6.46, 7.222, 20.694], [2.821, 8.442, 18.825], [4.356, 9.988, 18.841], [2.912, 8.206, 24.619], [2.887, 4.692, 20.928], [4.697, 6.093, 20.452], [2.736, 0.6, 13.848], [6.412, 5.767, 24.567], [0.923, 7.291, 18.731], [6.412, 8.208, 24.624], [2.912, 3.459, 19.224], [6.417, 9.642, 23.096], [8.169, 0.551, 22.612], [1.106, 6.073, 20.506], [8.186, 0.798, 20.464], [6.41, 4.393, 23.093], [6.942, 5.052, 16.84], [9.909, 2.96, 24.621], [2.912, 0.517, 24.561], [8.163, 7.056, 24.195], [2.91, 2.958, 24.619], [1.264, 2.194, 18.998], [9.976, 9.874, 20.981], [1.164, 8.526, 22.797], [9.908, 5.768, 24.563], [2.915, 9.642, 23.094], [4.778, 0.62, 13.271], [5.197, 10.241, 15.067], [2.931, 4.192, 17.214], [2.907, 5.663, 15.188], [8.679, 4.826, 14.589], [1.239, 5.581, 16.777], [7.872, 0.488, 15.785], [5.252, 6.563, 15.286], [3.716, 7.943, 14.934], [9.337, 6.183, 16.62], [2.739, 7.775, 16.913], [5.974, 2.798, 12.199], [4.605, 4.591, 15.711], [8.291, 9.805, 19.06], [6.34, 2.039, 16.839], [6.45, 3.278, 18.781], [4.739, 7.464, 18.873], [8.342, 2.185, 18.891], [1.315, 2.257, 15.402], [9.165, 2.507, 15.052], [1.975, 5.362, 13.061], [10.295, 3.523, 17.15], [9.294, 5.25, 10.774]]}, "structure_after_r2SCAN": {"cell_angstrom": [10.5, 10.5, 30.0], "elements": "O O Si O O O O Si Si O O Si O O O Si O O Si Si Si O O Si O O O Si O O Si Si O O O O O Si Si O O O Si Si O O Si O O Si O O O O O O O O O Si O Si Si O O O O Si Si O O Si O Hf O Hf O Hf Hf O O Hf Hf O O O O Hf O O O O O O O Hf O Hf O Hf O Hf O O Hf O O Hf O O O Hf O Hf O O O O O Hf O O O Hf O O O O Hf Hf O Hf Hf Hf O O O Hf O O O O O Hf Ce O O O Ac Ce Ac O Ce O O O Ce O O Ce O O O O Ce O O", "tags": "01110100010100111001001000001100110001001010111011101010000110101111011111221112112122221122211211111212211122222222111112111212122112122221122211111111111111111111111", "positions_angstrom": [[2.293, 9.936, 7.351], [2.508, 7.155, 13.539], [4.204, 8.717, 11.016], [5.05, 7.58, 10.229], [10.026, 10.475, 7.557], [7.256, 0.87, 13.287], [7.614, 9.796, 6.248], [3.198, 8.731, 6.757], [0.568, 2.601, 8.824], [4.488, 4.527, 13.1], [9.346, 1.275, 5.46], [10.592, 1.739, 15.941], [1.461, 1.271, 8.832], [9.196, 4.045, 5.591], [5.912, 5.111, 10.834], [6.236, 6.476, 9.969], [3.316, 6.503, 20.496], [6.15, 9.936, 8.403], [1.002, 10.329, 8.251], [8.931, 6.689, 11.464], [3.392, 6.002, 7.633], [3.493, 7.612, 7.91], [8.598, 6.355, 12.976], [0.441, 7.893, 5.957], [5.853, 1.203, 6.442], [0.282, 7.858, 7.598], [1.754, 5.787, 7.7], [6.083, 5.442, 6.899], [7.166, 0.737, 10.724], [4.713, 10.297, 10.483], [0.398, 6.431, 8.409], [9.341, 2.633, 6.38], [7.636, 7.13, 10.521], [3.938, 3.263, 10.747], [2.081, 8.043, 5.685], [0.166, 2.857, 7.283], [4.703, 9.292, 6.275], [2.986, 4.309, 9.919], [6.062, 10.117, 6.787], [10.09, 9.16, 5.376], [2.768, 5.464, 11.01], [6.029, 2.026, 8.902], [2.941, 1.251, 15.195], [9.2, 10.286, 6.151], [0.706, 9.47, 9.605], [1.59, 3.713, 9.404], [8.45, 5.223, 17.503], [9.614, 5.577, 7.813], [0.379, 3.92, 12.245], [5.071, 4.0, 11.692], [9.845, 2.735, 9.869], [6.267, 6.156, 8.342], [2.574, 8.499, 10.972], [4.55, 5.86, 6.432], [8.855, 4.193, 18.759], [10.116, 6.56, 5.445], [7.469, 5.895, 6.126], [5.995, 3.833, 6.903], [8.076, 2.392, 7.36], [5.971, 0.515, 9.618], [4.686, 8.808, 12.56], [9.087, 5.544, 6.236], [9.733, 3.737, 11.154], [3.85, 4.76, 8.603], [10.323, 0.239, 16.428], [10.138, 7.903, 11.507], [4.202, 2.198, 14.664], [0.987, 8.225, 10.578], [6.465, 2.39, 7.385], [8.506, 2.938, 11.974], [0.886, 6.77, 9.854], [7.358, 1.797, 11.966], [6.75, 9.003, 17.159], [8.501, 5.384, 20.481], [5.142, -0.147, 22.514], [8.634, 1.114, 24.093], [10.352, 3.961, 20.862], [10.502, 8.103, 19.187], [5.19, -0.068, 17.072], [6.88, 2.266, 24.522], [10.274, 6.521, 20.413], [10.448, 2.629, 19.22], [10.38, 3.7, 22.99], [6.851, 9.231, 20.753], [5.141, 5.102, 22.508], [10.387, -0.176, 24.467], [1.631, -0.142, 22.509], [5.136, 6.362, 24.09], [6.854, 1.212, 20.44], [1.566, 4.086, 18.942], [10.39, 7.515, 24.52], [8.637, 7.83, 22.706], [5.139, 7.829, 22.701], [10.384, 1.176, 20.685], [3.385, 9.214, 20.836], [5.135, 1.115, 24.093], [6.953, 3.999, 20.78], [5.066, 0.172, 20.467], [1.629, 9.252, 18.922], [6.778, 8.087, 18.976], [8.138, 6.522, 18.438], [1.632, 1.115, 24.091], [3.32, 0.559, 16.592], [1.631, 2.582, 22.7], [1.633, 6.366, 24.086], [0.795, 4.77, 14.74], [4.906, 1.41, 18.683], [1.708, 0.147, 20.427], [6.891, -0.176, 24.464], [5.134, 2.576, 22.698], [3.383, 5.073, 24.452], [10.387, 8.952, 22.993], [8.63, 5.108, 22.509], [3.382, 3.696, 22.987], [8.631, 2.581, 22.702], [1.626, 5.106, 22.506], [5.136, 4.043, 18.86], [3.413, 1.31, 20.717], [6.904, 6.566, 20.654], [3.35, 7.952, 18.978], [4.963, 9.388, 18.882], [3.384, 7.512, 24.518], [3.366, 4.0, 20.801], [5.16, 5.416, 20.363], [2.97, 0.113, 13.986], [6.885, 5.073, 24.466], [1.594, 6.704, 18.564], [6.884, 7.514, 24.523], [3.357, 2.784, 19.102], [6.89, 8.948, 22.995], [8.642, -0.143, 22.511], [1.595, 5.43, 20.405], [8.621, 0.098, 20.364], [6.883, 3.699, 22.992], [7.302, 4.4, 16.706], [10.382, 2.266, 24.52], [3.384, -0.177, 24.46], [8.636, 6.362, 24.094], [3.383, 2.264, 24.518], [1.677, 1.576, 18.946], [10.452, 9.172, 20.87], [1.636, 7.832, 22.696], [10.381, 5.074, 24.462], [3.387, 8.948, 22.993], [4.916, 0.431, 13.232], [5.43, 9.883, 15.027], [3.278, 3.506, 17.082], [3.166, 5.556, 15.462], [8.97, 4.439, 14.361], [1.47, 4.814, 16.749], [8.169, -0.141, 15.501], [5.647, 6.13, 15.169], [4.097, 7.716, 14.903], [9.684, 5.596, 16.564], [3.666, 8.215, 16.891], [5.973, 2.666, 12.066], [4.903, 4.314, 15.674], [8.771, 9.094, 18.943], [6.628, 1.319, 16.765], [6.874, 2.617, 18.669], [5.156, 6.83, 18.842], [8.771, 1.489, 18.806], [1.524, 2.011, 15.168], [9.335, 2.088, 14.961], [2.201, 5.183, 13.09], [10.626, 2.906, 17.106], [9.303, 5.244, 10.707]]}, "run_times": ["melt and quench of 2 cells with the learned potential PET-MAD, 64 runs (167 atoms): 2,176 to 5,663 s each on 4 vCPUs (AMD EPYC, Intel Xeon).", "r²SCAN relaxation, 126 runs (167 atoms): 623 to 8,731 s each on 16 vCPUs (AMD EPYC, Intel Xeon).", "HSE06 single point, 4 runs (167 atoms): 1,169 to 1,828 s each on 16 vCPUs (AMD EPYC, Intel Xeon).", "r²SCAN relaxation, with no result as it passed its time limit: 21,604 s on 16 vCPUs (Intel Xeon)."]}